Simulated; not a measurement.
{"formula": "Co5IrAl6", "space_group": "Cmmm", "property": "magnetic moments under pressure", "method": {"name": "r²SCAN, from cells of slightly less and more volume with the shape and atoms relaxed, at 0 K", "program": "dft", "known_error": "In our tests of r²SCAN on three strongly magnetic metals, the net moment's fall with pressure was within 12% of the measured one in two of them, but three times too small in YFe₂, and in 29 crystals whose d ln m/d ln V was 1 or more, another meta-GGA found no magnetic order in half, and typically differed by a factor of two in the rest."}, "notes": ["The values leave out spin–orbit coupling.", "The remaining notes are on the crystal's structure and ground state.", "r²SCAN puts the magnetic metals Cr, Fe and Co too low in energy beside many of their compounds, so one that has been made can seem unstable, most of all where that element is among its competing phases.", "r²SCAN can give a metal moments that are too large, or that the real one lacks, and can choose the wrong order."], "caution": "The crystal's structure or ground state is in some doubt; see the notes after the results.", "values": {"log_moment_slope_with_log_volume": 4.99, "hydrostatic_bulk_modulus_GPa": 181}, "structure": {"cell": {"a": 4.022, "b": 12.068, "c": 5.837}, "sites": [["Co", "2a", 0, 0, 0], ["Co", "4i", 0, 0.3331, 0], ["Co", "4j", 0, 0.3323, 0.5], ["Ir", "2d", 0, 0, 0.5], ["Al", "4l", 0, 0.5, 0.2412], ["Al", "8n", 0, 0.1698, 0.2461]], "relaxed_in": "r²SCAN", "starting_structure": "a calculated one from the Alexandria database"}, "ground_state": {"method": "r²SCAN", "program": "dft", "energy_above_hull_meV_per_atom": 12, "magnetic_order": "antiferromagnetic", "kind_of_order_is_decided_in_this_method": false}, "notes_on_the_results": {"notes": ["With 2% less and more volume (steps of 0.02 in ln V), and the shape and atoms relaxed, in the same magnetic order, the pressure changes by +3.79 and −3.44 GPa, which is a bulk modulus of 181 GPa. Each 1% of volume changes a by 0.30%, b by 0.29% and c by 0.41%.", "The integral of the spin density's size, which is 0.32 μB per atom, changes by −9.87% when squeezed and by +10.08% when stretched, so d ln m/d ln V is 4.99.", "The remaining notes are on the crystal's structure and ground state.", "The magnetic order is undecided, since the lowest states are too close to rank with confidence.", "Against the structure on which the magnetic orders were first compared, the lowest one's relaxation strains the crystal by up to 2.5%."]}, "run_times": {"this_property": ["r²SCAN relaxation in a fixed cell, 6 runs (24 atoms, 324 k-points, spin-polarised): from 35 s (2 steps) to 2.2 min (3 steps) on 16 vCPUs, summing to 5.9 min."]}}